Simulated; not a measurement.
{"formula": "Y2GeCl8", "space_group": "C2/m", "property": "electric field gradients and quadrupole couplings", "method": {"name": "r²SCAN+rVV10", "program": "dft", "known_error": "In our tests on 74 crystals, 83 quadrupole couplings of various elements lay typically 10% from the measured ones, and within 25% four times in five, though small ones can be far off."}, "notes": ["The gradients are for atoms at rest. Vzz is the tensor's principal value of largest size. A coupling is the size of eQVzz/h, for the isotope's tabulated quadrupole moment Q (Stone, IAEA, INDC(NDS)-0833, 2021). A site's number counts its element's sites in the structure's order.", "The remaining notes are on the crystal's structure and ground state.", "The gap of a halide in r²SCAN+rVV10 is typically 25 to 35% too narrow, by our tests."], "values": {"sites": {"Y": {"Vzz_1e21_V_per_m2": -4.67, "asymmetry": 0.43}, "Ge": {"Vzz_1e21_V_per_m2": 3.92, "asymmetry": 0.22, "isotope": "73Ge", "quadrupole_coupling_size_MHz": 18.6, "highest_NQR_line_MHz": 3.09}, "Cl1": {"Vzz_1e21_V_per_m2": -7.78, "asymmetry": 0.06, "Vzz_axis": "at 88° to its shortest bond (to Y)", "isotope": "35Cl", "quadrupole_coupling_size_MHz": 15.4, "highest_NQR_line_MHz": 7.69}, "Cl2": {"Vzz_1e21_V_per_m2": -2.75, "asymmetry": 0.53, "Vzz_axis": "at 56° to its shortest bond (to Ge)", "isotope": "35Cl", "quadrupole_coupling_size_MHz": 5.43, "highest_NQR_line_MHz": 2.84}, "Cl3": {"Vzz_1e21_V_per_m2": -3.76, "asymmetry": 0.21, "Vzz_axis": "at 73° to its shortest bond (to Y)", "isotope": "35Cl", "quadrupole_coupling_size_MHz": 7.44, "highest_NQR_line_MHz": 3.75}, "Cl4": {"Vzz_1e21_V_per_m2": -3.92, "asymmetry": 0.48, "Vzz_axis": "at 68° to its shortest bond (to Ge)", "isotope": "35Cl", "quadrupole_coupling_size_MHz": 7.74, "highest_NQR_line_MHz": 4.01}}}, "structure": {"cell": {"a": 20.082, "b": 3.813, "c": 7.152, "beta": 93.08}, "sites": [["Y", "4i", 0.3414, 0, 0.6695], ["Ge", "2a", 0, 0, 0], ["Cl", "4i", 0.111, 0, 0.5399], ["Cl", "4i", 0.1341, 0, 0.0448], ["Cl", "4i", 0.2596, 0, 0.3148], ["Cl", "4i", 0.4832, 0, 0.747]], "relaxed_in": "r²SCAN+rVV10", "starting_structure": "a calculated one from the Alexandria database"}, "ground_state": {"method": "r²SCAN+rVV10", "program": "dft", "energy_above_hull_meV_per_atom": 47, "magnetic_order": "none"}, "notes_on_the_results": {"notes": ["By Löwdin's projections, Cl1's p orbital along the axis of Vzz holds 1.88 electrons, and the two across it 1.77 each on average; Cl3's p orbital along the axis of Vzz holds 1.86 electrons, and the two across it 1.79 each on average; Cl4's p orbital along the axis of Vzz holds 1.86 electrons, and the two across it 1.76 each on average. These counts move charge from anions to cations, so they compare only between sites with like neighbours, and to about 0.03 electron. In our tests an imbalance of under 0.2 electron followed the gradient poorly."]}, "run_times": {"this_property": ["r²SCAN+rVV10 single point with electric field gradients (11 atoms, 144 k-points): 8 s on 16 vCPUs (Intel Xeon).", "r²SCAN+rVV10 single point (11 atoms, 144 k-points): 15 s on 16 vCPUs (Intel Xeon).", "Together these used 6.1 vCPU-minutes."]}}